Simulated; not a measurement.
{"formula": "ZnSeO3", "space_group": "Pbca", "property": "relaxed structure and ground state", "method": {"name": "vdW-DF2", "program": "VASP 6.6.1", "in_general": "The crystal is relaxed with density functional theory in VASP, a plane-wave PAW code, using vdW-DF2, a nonlocal van der Waals functional, with spin. DFT starts from a learned potential's guess (PET-MAD or PET-OMat) where that lies near the starting structure, and from the starting structure too where the guess goes far. A few collinear magnetic orders are tried wherever a moment survives, and the relaxation keeps the starting symmetry unless such an order lowers it. All this is at 0 K, for perfectly ordered crystals, without zero-point energy, spin–orbit coupling or a Hubbard U. VASP gives the energies, forces and stresses, and our own optimiser moves the atoms and the cell, with the stress corrected for the finite cutoff."}, "values": {"volume_Å3_per_atom": 14.72, "density_g_per_cm3": 4.34, "formation_energy_eV_per_atom": -1.192, "band_gap_eV": 3.68, "least_direct_gap_eV": 3.7, "magnetic_order": "none"}, "structure": {"cell": {"a": 6.472, "b": 12.288, "c": 7.401}, "sites": [["Zn", "8c", 0.1356, 0.0948, 0.1072], ["Se", "8c", 0.1137, 0.1443, 0.5455], ["O", "8c", 0.012, 0.592, 0.1525], ["O", "8c", 0.1546, 0.5673, 0.5379], ["O", "8c", 0.2046, 0.231, 0.9633]], "relaxed_in": "vdW-DF2", "starting_structure": "a measured one from the Crystallography Open Database", "before_relaxation": {"space_group": "Pbca", "cell": {"a": 6.225, "b": 11.976, "c": 7.188}, "sites": [["Zn", "8c", 0.1352, 0.0957, 0.1074], ["Se", "8c", 0.1118, 0.1425, 0.5445], ["O", "8c", 0.0154, 0.5932, 0.1518], ["O", "8c", 0.1602, 0.5655, 0.5311], ["O", "8c", 0.202, 0.234, 0.9657]]}}, "measured": ["Measured at an unlisted temperature: a = 6.225 Å, b = 11.976 Å and c = 7.188 Å (Bensch and Günter, Zeitschrift für Kristallographie 174, 291, 1986; COD 9017370). The relaxed volume is 9.8% larger. In the measured cell, the relaxed fractional coordinates put every atom within 0.07 Å of its measured place."], "notes_on_the_results": {"notes": ["Relaxed ZnSeO₃: space group Pbca, 40 atoms in the primitive cell, 14.72 Å³ per atom, 4.34 g/cm³", "Neighbours: Zn has 5 O at 2.02 to 2.31 Å. Se has 3 O (1 at 1.75, 1 at 1.77 and 1 at 1.80 Å) [SeO₃ trigonal pyramid]. O1 has 1 Se at 1.80 Å and 2 Zn at 2.02 and 2.31 Å. O2 has 1 Se at 1.77 Å and 2 Zn at 2.06 and 2.19 Å. O3 has 1 Se at 1.75 Å and 1 Zn at 2.03 Å (Se–O–Zn 118°). The shortest Zn–Zn distance is 3.32 Å.", "Formation energy: −1.192 eV per atom, from hcp Zn (space group P6_3/mmc), trigonal Se (space group P3_121) and O₂ molecules.", "Magnetism: no moments survive from a start with parallel spins.", "Band gap (vdW-DF2): 3.68 eV, indirect, from a point near k = (0.2, 0, 0.33) to a point near k = (0, 0, 0.25). At their nearest, the two edges' k-points lie 0.21 Å⁻¹ apart. The least direct gap is 3.70 eV, at a point near k = (0, 0, 0.3). Here k is in the reciprocal axes of the conventional cell."]}, "run_times": {"this_calculation": ["The learned potential PET-MAD, first guess at the structure, which DFT may not use (40 atoms): 11 s on 4 vCPUs (Intel Xeon).", "VASP, vdW-DF2 single point, 2 runs (40 atoms): 3.5 min (8 k-points, spin-polarised, light settings) and 5.6 min (36 k-points) on 32 vCPUs (Intel Xeon).", "The learned potential PET-OMat, finite-difference Hessian to precondition DFT's relaxation (40 atoms): 17 s on 4 vCPUs (AMD EPYC).", "VASP, vdW-DF2 relaxation (40 atoms, 8 k-points, 5 steps): 7.9 min on 32 vCPUs (AMD EPYC).", "VASP, vdW-DF2 single point with band energies (40 atoms, 18 k-points, bands at 73 k-points): 12 min on 32 vCPUs (AMD EPYC).", "Together these used 15 vCPU-hours."]}}